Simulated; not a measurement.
{"formula": "Rb4Mg3H10", "space_group": "Cmce", "property": "relaxed structure and formation energy", "method": {"name": "r²SCAN", "program": "dft", "known_error": "On compounds other than oxides and halides in our tests, it missed measured formation enthalpies by 0.06 eV per atom and volumes by 1.6% on average. Its competing phases and elements may have used any of our builds. Put on one zero, their energies agreed within 0.13 meV per atom in nine of ten, but about one magnetic run in fifty ended in another state."}, "notes": ["A learned potential took the relaxation's first steps, and DFT finished it. No distortion of lower symmetry was looked for, except any that an order of spins or orbitals brings, so the crystal may be unstable against one.", "The hull is built from a list of measured and predicted phases of these elements, in the same method. Most of those were relaxed by a learned potential and then loosely by DFT, which in a few left the potential's cell as it was.", "The formation energy leaves out zero-point energy, which matters with so much hydrogen.", "A label such as Rb1 counts that element's sites, in the structure's order.", "The formation energy is relative to bcc Rb, hcp Mg and H₂ molecules.", "Our list of phases has no other structure of this formula, so none was compared.", "The gap in r²SCAN is typically 20 to 30% too narrow, by our tests."], "values": {"formation_energy_eV_per_atom": -0.334, "energy_above_hull_meV_per_atom": 0, "cohesive_energy_eV_per_atom": 2.19, "band_gap_eV": 3.97, "gap_is_direct": false, "least_direct_gap_eV": 4.08, "density_g_per_cm3": 2.49, "volume_Å3_per_atom": 16.66, "magnetic_order": "none", "dimensions_of_bonding": 3, "is_polar": false, "nearest_neighbours_Å": {"Mg–H": 1.89, "Rb–H": 2.86}, "neighbours": {"Rb1": "10 H at 2.86 to 3.05 Å", "Rb2": "11 H at 2.95 to 3.36 Å", "Mg1": "6 H (4 at 1.96 and 2 at 1.97 Å) [MgH₆ octahedron, angles 82 to 98°]", "Mg2": "6 H at 1.89 to 2.11 Å [MgH₆ octahedron, uneven bonds, angles 77 to 100°]", "H1": "2 Mg at 1.96 Å (172° apart) and 4 Rb (2 at 3.03 and 2 at 3.18 Å)", "H2 and H4": "2 Mg at 1.96 to 2.11 Å (84 to 85° apart) and 4 Rb at 2.90 to 3.12 Å", "H3": "1 Mg at 1.89 Å and 5 Rb at 2.86 to 3.36 Å"}, "shortest_distances_of_other_pairs_Å": {"Mg–Mg": 2.72, "Rb–Mg": 3.58, "Rb–Rb": 3.89}, "lowest_mixture_of_other_formulas": [{"formula": "RbMgH3", "space_group": "P6_3/mmc", "share_of_atoms": 0.588, "formation_energy_eV_per_atom": -0.337, "structure_is_from": "the Materials Project"}, {"formula": "Rb2MgH4", "space_group": "I4/mmm", "share_of_atoms": 0.412, "formation_energy_eV_per_atom": -0.327, "structure_is_by_analogy": true}], "energy_above_that_mixture_meV_per_atom": -1}, "structure": {"cell": {"a": 6.004, "b": 14.091, "c": 13.393}, "sites": [["Rb", "8f", 0, 0.04, 0.3611], ["Rb", "8f", 0, 0.243, 0.1042], ["Mg", "4a", 0, 0, 0], ["Mg", "8f", 0, 0.1239, 0.844], ["H", "8e", 0.25, 0.3856, 0.25], ["H", "8f", 0, 0.0252, 0.1447], ["H", "8f", 0, 0.2426, 0.3554], ["H", "16g", 0.2135, 0.0988, 0.9616]], "relaxed_in": "r²SCAN", "before_relaxation": {"source": "a calculated one from the Materials Project", "space_group": "Cmce", "cell": {"a": 5.992, "b": 14.073, "c": 13.423}, "sites": [["Rb", "8f", 0, 0.0408, 0.3608], ["Rb", "8f", 0, 0.2428, 0.1052], ["Mg", "4a", 0, 0, 0], ["Mg", "8f", 0, 0.1232, 0.8437], ["H", "8e", 0.25, 0.3881, 0.25], ["H", "8f", 0, 0.0266, 0.1437], ["H", "8f", 0, 0.2429, 0.3525], ["H", "16g", 0.2138, 0.0988, 0.961]]}}, "notes_on_the_results": {"notes": ["Through its 6 H, Mg1 shares faces with 2 Mg. Through its 6 H, Mg2 shares a face with 1 Mg, and corners with 2 Mg (Mg–H–Mg 172°). That count leaves out Rb.", "The relaxed crystal is itself among the listed phases, one from the Materials Project, and the Materials Project or the COD lists a sample in its space group.", "No moments survive from a start with parallel spins.", "The band gap is indirect, from the zone-boundary point k = (0, 1, 0) to a point near k = (0.44, 0, 0). The least direct gap lies at a point near k = (0.44, 0, 0). Here k is in the reciprocal axes of the conventional cell."]}, "run_times": {"relaxation_and_ground_state": ["The learned potential PET-MAD, first guess at the structure, which DFT may not use (34 atoms): 15 s on 4 vCPUs (AMD EPYC).", "r²SCAN single point (34 atoms, 16 k-points, spin-polarised): 24 s on 4 vCPUs (AMD EPYC).", "r²SCAN single point (34 atoms, 80 k-points): 11 s on 16 vCPUs (AMD EPYC).", "r²SCAN relaxation (34 atoms, 16 k-points, 5 steps): 10 s on 16 vCPUs (AMD EPYC).", "r²SCAN single point with band energies, 2 runs (34 atoms, 16 k-points): 10 s (bands at 29 k-points) and 13 s (bands at 56 k-points) on 16 vCPUs (AMD EPYC).", "Together these used 14 vCPU-minutes."]}}